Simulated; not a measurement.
{"formula": "Sc2Ti2O7", "space_group": "C2/m", "property": "relaxed structure and formation energy", "method": {"name": "r²SCAN", "program": "dft", "known_error": "On oxides and halides in our tests, it missed measured formation enthalpies by 0.07 eV per atom and volumes by 1% on average. Its competing phases and elements may have used one too. Put on one zero, their energies agreed within 0.13 meV per atom in nine of ten, but about one magnetic run in fifty ended in another state."}, "notes": ["A learned potential took the relaxation's first steps, and DFT finished it. No distortion of lower symmetry was looked for, except any that an order of spins or orbitals brings, so the crystal may be unstable against one.", "The hull is built from a list of measured and predicted phases of these elements, in the same method. Most of those were relaxed by a learned potential and then loosely by DFT, which in a few left the potential's cell as it was.", "In our tests the cohesive energies of 22 transition metals missed by 0.4 eV per atom on average, and a compound carries its elements' errors in proportion.", "A label such as O1 counts that element's sites, in the structure's order.", "The formation energy is relative to hcp Sc (ferromagnetic in r²SCAN, unlike the real metal; the moments lower that metal by about 40 meV per Sc atom), ω-Ti (lower in r²SCAN than its usual form) and O₂ molecules.", "The relaxed crystal is itself among the listed phases, one from the Materials Project.", "In a wide-gap oxide of Ti, V, Nb, Ta, Mo or W, the gap in r²SCAN is typically 0 to 15% below the measured edge of absorption, by our tests."], "structure": {"cell": {"a": 6.364, "b": 8.892, "c": 5.171, "beta": 100.38}, "sites": [["Sc", "4g", 0, 0.3126, 0], ["Ti", "4i", 0.2542, 0, 0.395], ["O", "2c", 0, 0, 0.5], ["O", "4i", 0.4318, 0, 0.7315], ["O", "8j", 0.2288, 0.1724, 0.1996]], "relaxed_in": "r²SCAN", "before_relaxation": {"source": "a calculated one from the Materials Project", "space_group": "C2/m", "cell": {"a": 6.37, "b": 8.922, "c": 5.183, "beta": 100.26}, "sites": [["Sc", "4g", 0, 0.3127, 0], ["Ti", "4i", 0.255, 0, 0.395], ["O", "2c", 0, 0, 0.5], ["O", "4i", 0.4323, 0, 0.7313], ["O", "8j", 0.2286, 0.1724, 0.1996]]}}, "values": {"formation_energy_eV_per_atom": -3.561, "energy_above_hull_meV_per_atom": 10, "cohesive_energy_eV_per_atom": 6.95, "band_gap_eV": 4.19, "gap_is_direct": false, "least_direct_gap_eV": 4.34, "density_g_per_cm3": 3.43, "volume_Å3_per_atom": 13.08, "magnetic_order": "none", "dimensions_of_bonding": 3, "is_polar": false, "nearest_neighbours_Å": {"Ti–O": 1.8, "Sc–O": 2.05}, "neighbours": {"Sc": "6 O (2 at 2.05, 2 at 2.16 and 2 at 2.17 Å)", "Ti": "5 O (4 at 1.80 to 1.90 and 1 at 2.21 Å) [TiO₅ trigonal bipyramid]", "O1": "2 Ti at 1.80 Å (180° apart)", "O2": "2 Ti at 1.90 and 2.21 Å and 2 Sc at 2.16 Å", "O3": "1 Ti at 1.83 Å and 2 Sc at 2.05 and 2.17 Å"}, "shortest_distances_of_other_pairs_Å": {"Ti–Ti": 3.12, "Sc–Ti": 3.25, "Sc–Sc": 3.33}, "lowest_mixture_of_other_formulas": [{"formula": "Sc2TiO5", "space_group": "Cmc2_1", "share_of_atoms": 0.727, "formation_energy_eV_per_atom": -3.663, "structure_is_from": "the Materials Project"}, {"formula": "TiO2", "space_group": "I4_1/amd", "share_of_atoms": 0.273, "formation_energy_eV_per_atom": -3.326, "structure_is_from": "the Materials Project"}], "energy_above_that_mixture_meV_per_atom": 10}, "notes_on_the_results": {"notes": ["Through its 6 O, Sc shares edges with 3 Sc and 2 Ti, and corners with 4 Ti. Through its 5 O, Ti shares edges with 2 Sc and 1 Ti, and corners with 4 Sc and 1 Ti (Ti–O–Ti 180°).", "The TiO₂ in the mixture lies 14 meV per atom below its usual form, which is in space group P4_2/mnm (COD 9001681).", "Learned potentials relaxed some other structures of this formula and put them higher, and DFT didn't calculate them. The nearest is in space group Fd-3m, and is estimated to lie about 70 meV per atom higher.", "No moments survive from a start with parallel spins.", "The band gap is indirect, from the zone-boundary point k = (0, 1, 0.5) to a point near k = (0.07, 0, −0.34). The least direct gap lies at the zone-boundary point k = (0, 1, 0.5). Here k is in the reciprocal axes of the conventional cell."]}, "run_times": {"relaxation_and_ground_state": ["r²SCAN single point, 2 runs (11 atoms): 9 s (75 k-points, spin-polarised) and 10 s (288 k-points) on 4 vCPUs.", "r²SCAN relaxation (11 atoms, 75 k-points, 5 steps): 9 s on 4 vCPUs (Intel Xeon 6975P-C).", "r²SCAN single point with band energies (11 atoms, 75 k-points, bands at 126 k-points): 4 s on 16 vCPUs (AMD EPYC).", "r²SCAN single point with band energies, 2 runs (11 atoms, 75 k-points): 4 s (bands at 10 k-points) and 9 s (bands at 42 k-points) on 4 vCPUs (AMD EPYC).", "Together these used 3.8 vCPU-minutes."]}}